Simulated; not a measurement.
{"formula": "Ti5Fe4Ir", "space_group": "P4/mmm", "property": "magnetic ground state among collinear orders", "method": {"name": "r²SCAN", "program": "dft", "known_error": "On metals of V to Ni other than oxides and halides in our tests, it told rightly whether a magnet has a net moment or is an antiferromagnet in 82 of 96, made strong magnets' net moments 14% too large on average, and gave moments to 13 of 22 that have no magnetic order. Its competing phases and elements may have used any of our builds. Put on one zero, their energies agreed within 0.13 meV per atom in nine of ten, but about one magnetic run in fifty ended in another state."}, "notes": ["The moments are spins alone, and a site's is that within a sphere whose radius is about 0.4 of its atom's shortest bond.", "A label such as Ti1 counts that element's sites, in the structure's order.", "The values with spin–orbit coupling rest on a further run, with no atom moved and the spins started along c. All the others leave it out.", "The polarisation is averaged over about 0.1 eV.", "Moments that are too large can reverse the polarisation's sign, as they do in iron.", "r²SCAN puts the magnetic metals Cr, Fe and Co too low in energy beside many of their compounds, so one that has been made can seem unstable, most of all where that element is among its competing phases.", "In our tests r²SCAN made most magnetic metals' net moments too large, a few by over half. A weak moment can be several times too large, and even a large one may not be real."], "caution": "Some of these results are doubtful; see the notes after them.", "values": {"magnetic_order": "ferrimagnetic", "kind_of_order_is_decided_in_this_method": false, "net_moment_μB_per_formula_unit": 2.01, "magnetisation_T": 0.17, "site_moments_μB": {"Ti1": -0.89, "Ti2": -0.8, "Ti3": -0.46, "Fe1": 1.94, "Fe2": 1.66, "Ir": 0.09}, "spin_polarisation_at_fermi_level_percent": 7, "with_spin_orbit": {"sizes_of_spin_moments_μB": {"Ti": {"from": 0.46, "to": 0.89}, "Fe": {"from": 1.65, "to": 1.89}}, "net_spin_moment_μB_per_formula_unit": 1.85}, "without_it_on_the_same_k_points": {"sizes_of_spin_moments_μB": {"Ti": {"from": 0.46, "to": 0.89}, "Fe": {"from": 1.65, "to": 1.9}}, "net_spin_moment_μB_per_formula_unit": 1.85}, "list_of_orders": [{"order": "the ground state's order (spins opposed in all of the Fe1–Ti2 pairs at 2.57 Å, all of the Fe1–Ti1 pairs at 2.59 Å, none of the Fe1–Fe2 pairs at 2.99 Å and none of the Fe2–Fe2 pairs at 6.08 Å)", "energy_meV_per_magnetic_atom": 0}, {"order": "spins opposed in all of the Fe1–Ti2 pairs at 2.57 Å, all of the Fe1–Ti1 pairs at 2.59 Å, none of the Fe1–Fe2 pairs at 2.99 Å and all of the Fe2–Fe2 pairs at 6.08 Å (0.6 μB on Ti and 1.3 μB on Fe)", "energy_meV_per_magnetic_atom": 8.8}, {"order": "spins opposed in all of the Fe1–Ti2 pairs at 2.57 Å, none of the Fe1–Fe2 pairs at 2.99 Å and all of the Fe2–Fe2 pairs at 6.08 Å (0.5 μB on only 2/3 of the Ti and 1.0 to 1.3 μB on Fe)", "energy_meV_per_magnetic_atom": 14.6}]}, "structure": {"cell": {"a": 3.003, "c": 15.196}, "sites": [["Ti", "1a", 0, 0, 0], ["Ti", "2g", 0, 0, 0.1976], ["Ti", "2g", 0, 0, 0.3917], ["Fe", "2h", 0.5, 0.5, 0.0992], ["Fe", "2h", 0.5, 0.5, 0.2989], ["Ir", "1d", 0.5, 0.5, 0.5]], "relaxed_in": "r²SCAN", "starting_structure": "a calculated one from the Alexandria database"}, "ground_state": {"method": "r²SCAN", "program": "dft", "energy_above_hull_meV_per_atom": 19}, "notes_on_the_results": {"notes": ["By their coarse meshes of k-points, the list's energies can be several meV off.", "The magnetic order is undecided, since the lowest states are too close to rank with confidence. One of them has a net moment of 1.1 μB per formula unit, and the values are for another.", "This is the lowest state found from 63 collinear starts. The list's distances and energies, per Fe, are from rougher runs with fewer k-points, on the structure relaxed from parallel spins. With the two compared states relaxed and with the full k-points, this state lies 1.5 meV per Fe below the state that parallel spins led to. Some spins of a parallel start turned over by themselves, so there is no relaxed parallel state to compare with. The list leaves out further states, from +15.1 up."]}}